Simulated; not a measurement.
{"formula": "Sc5ZnIn3", "space_group": "P6_3/mcm", "property": "optical response and colour of a metal", "method": {"name": "r²SCAN", "program": "dft", "known_error": "In our tests on 21 metals, its reflectance near 633 nm missed the measured one by 4 percentage points in the median, but by 19 to 28 in copper, TiN and AuAl₂, and in an earlier test by 38 in VN."}, "notes": ["The spectrum is that of independent particles, without local fields or spin–orbit coupling. The free electrons' damping isn't calculated, but taken as 0.1 eV. The transitions between bands are smeared by 0.1 eV, and their lifetimes, which would smooth peaks and dips, are left out.", "A reflectance is a flat surface's at normal incidence, and the colour is that of its mirror reflection in daylight. They and ε are means over polarisations. The film is free-standing and has that mean ε, and the sunlight is AM1.5G. The sphere is far smaller than the wavelength, and a value for a range is a mean over photon energy.", "The lowest plasmon is taken as the first energy at which ε₁ rises through zero with an ε₂ under 2, or under 5 if that zero is sharp. The strongest peak of energy loss can lie far higher. Over 8 eV ε₁ often grazes zero, so the plasmon can be many eV wide, and another zero could have counted. Its energy hasn't been tested against measurement."], "values": {"unscreened_plasma_energy_of_free_electrons_eV": 1.76, "least_unscreened_plasma_energy_over_polarisations_eV": 1.53, "polarisation_of_plasmon_and_onset": "along c", "lowest_plasmon_eV": 13.15, "interband_onset_eV": null, "reflectance_percent": {"450 nm": 39, "550 nm": 46, "633 nm": 54, "650 nm": 55}, "permittivity_at_633_nm": {"ε1": -4.5, "ε2": 11}, "interband_ε2": {"0.5 eV": 79, "0.75 eV": 53, "1 eV": 44, "1.25 eV": 32, "1.5 eV": 22, "2 eV": 11, "3 eV": 8.8, "5 eV": 11}, "plasmonic_quality_−ε1/ε2_at_633_nm": 0.4, "colour_CIELAB": {"L*": 74, "a*": 3, "b*": 9, "C*": 9}, "sunlight_absorbed_by_an_opaque_piece_percent": 43, "daylight_through_a_10_nm_film_percent": 41, "width_of_hyperbolic_range_eV": 0.0, "absorption_of_a_small_sphere_in_water_um2_per_um3": {"400 to 700 nm": 23, "700 to 1350 nm": 5.8}, "mean_interband_ε2_from_800_to_2500_nm": 44}, "structure": {"cell": {"a": 8.628, "c": 6.219}, "sites": [["Sc", "4d", "1/3", "2/3", 0], ["Sc", "6g", 0.2735, 0, 0.25], ["Zn", "2b", 0, 0, 0], ["In", "6g", 0.6196, 0, 0.25]], "relaxed_in": "r²SCAN", "starting_structure": "a guess, made by putting other elements into another crystal's structure, and relaxing or resizing it with learned potentials"}, "ground_state": {"method": "r²SCAN", "program": "dft", "energy_above_hull_meV_per_atom": 9, "magnetic_order": "none"}, "notes_on_the_results": {"notes": ["The free electrons' plasma energy is 1.76 eV (1.5 across c and 2.1 along c). The plasmon is given for light polarised along c, where the crystal conducts best. That polarisation's ε₁ first rises through zero at 0.35 eV, but with an ε₂ of 87 that is too damped to count as a plasmon. The lowest zero that is sharp, or has little loss, is the plasmon at 13.15 eV.", "Up to 8 eV, the mean ε₂ of the transitions between bands has a local peak of 14 at 5.6 eV. For light polarised along c, the ε₂ of the transitions between bands is already over 1 at 0.3 eV, the lowest energy that is looked at, so no onset is given. A clear window, in which it stays under 1 just above the plasmon, is looked for only where the plasmon lies under 5 eV.", "At 633 nm, by axis, ε is −6.6 + 12i across c and −0.28 + 9.9i along c. Depending on the polarisation, it reflects 59% across c and 43% along c, a contrast of 17 points by the unrounded values.", "Between 0.5 and 5 eV, a small sphere of it in water absorbs with its most prominent peak at 4.30 eV, where its cross-section for each volume is 40 μm² per μm³ and ε is 1.9 + 7.5i for the polarisation that absorbs most. The sphere's plasmon needs ε₁ near −3.5 and a small ε₂.", "From 1.99 eV to 2.56 eV, ε₁ is negative for one polarisation and positive for another, and that is the widest of several such stretches. But to count as hyperbolic it has to be larger in size than ε₂ in both, and no such range is 0.05 eV wide. Within that stretch it comes nearest at 2.29 eV, where ε is −3.1 + 8.9i across c and 3.5 + 9.9i along c."]}, "run_times": {"this_property": ["r²SCAN single point with independent-particle optics (18 atoms, 175 k-points, 270 bands, k·p interpolation between the k-points): 2.5 min on 4 vCPUs (AMD EPYC)."]}}